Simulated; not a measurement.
{"property": "core-level binding energies and their shifts (XPS)", "surface": "dried amorphous SiO₂, with strained, exposed Si and 1.4 free OH per nm²", "species": "tBuCOOH (pivalic acid), adsorbed whole. 1 of its O is bonded to 1 Si of the surface. It donates 1 hydrogen bond and accepts 1 hydrogen bond.", "structure_from": "r²SCAN+rVV10 in our DFT code relaxed it, after a search with a learned potential. It's the lowest structure found in which the adsorbate stays whole, but the search also met a lower product of a reaction.", "series": ["Core levels after adsorption of the carboxylic acids, RCOOH, on dried amorphous SiO₂, with strained, exposed Si and 1.4 free OH per nm², changing the group R", "Core levels after adsorption of tBuCOOH on amorphous SiO₂, changing how the surface is ended"], "slab": "The slab was cut from a glass that the learned potential PET-MAD-S 1.6 quenched from the melt, and that r²SCAN+rVV10 relaxed to zero stress. Its lower part is held, and the cut bonds there are capped with H or OH. That potential chose which silanols to condense, and annealed the top, and r²SCAN+rVV10 then chose among several forms. Here its cell has 60 O, 29 Si, 18 H and 5 C in all, on 1.45 nm², which makes 0.69 of the added species per nm². This is one patch of 1.5 nm² of one glass, whose sites differ from each other and from other patches'. It has strained small rings, and hollows about 5 Å deep. Its two silanols are a vicinal pair, with no hydrogen bond. One top Si is strongly flattened, and may be unusually reactive. The clean face is metastable, as a rearranged form of a slab of 95 atoms lies about 2.4 eV lower in r²SCAN+rVV10.", "definition": "A binding energy is the energy that takes one electron out of that atom's core shell, with the other electrons relaxed and the nuclei held, as in the main line of an X-ray photoelectron spectrum (XPS). It counts from the clean face's vacuum level, with the substrate's own lines held where they are on the clean face, as spectra are aligned in practice. A measured spectrum counts from the sample's Fermi level, and so lies several eV lower, so it's the distances between the lines here, the substrate's included, that compare with one. A shift is this line less the other, so that a positive one is a higher binding energy. Its initial-state part is the change in the depth of the shell's Kohn–Sham level without a hole, and its final-state part is the rest, which is negative where the hole is better screened. Satellites, multiplets and vibrations are left out.", "method": "Plane-wave PAW DFT in VASP 6.6.1, in r²SCAN, HSE06 and PBEsol, all on that one structure, with a cutoff of 450 eV, real-space projectors, Gaussian smearing of 0.05 eV, the Γ point, and the Coulomb kernel cut off across the vacuum. The PAW files are O, Si_GW, H and C. Each energy is the difference of two self-consistent total energies, with and without the hole (ΔSCF). The hole is spherical and has no spin, and the rest of the core is frozen. The runs have no spin. The electron leaves the slab. Our own classical correction turns the thin slab, with a hole in every cell, into a thick solid with one hole. It treats the hole as a charge in a layered dielectric (after Komsa and Pasquarello, Phys. Rev. Lett. 110, 095505, 2013), whose permittivity is the slab's own answer to a field in r²SCAN. With a hole the bands' fillings are held, with few or no empty bands, so VASP's warnings of too few bands and of their order are expected. The energy is minimised until a step gains under 3 meV, or for at most 16 steps (twice, if those still gain over 30), in PBEsol from the ground state's orbitals, and then in each other functional from the last one's. That aims at the state which grows out of the ground state, though where the hole pulls an empty level down, electrons can drift into it. Charges are Bader's, from critic2, and count the hole's own. They're only a rough guide to a shift, since a hole makes its atom's basin swell, and the border between two atoms of one element moves easily. So a species' gain of Bader electrons overstates what the hole draws from the slab, most of all where its atom is bonded to the surface. A bond here is a distance within about 0.4 Å of the sum of two covalent radii.", "scale": "The calculation gives only differences, so each functional is made to match one measured line of each element, which no shift depends on: O 1s at 539.9 eV in H2O gas (as given by Ozaki et al., 2016); C 1s at 290.84 eV in CH4 gas (as given by Wang and Chong, 2025); Si 2p3/2 at 107.1 eV in SiH4 gas (our estimate from the 107.3 eV that Ozaki et al., 2016 give for Si 2p, which we take for the doublet's centre).", "known_errors": "Our lab check was on OH, water and small molecules on oxides, half of them on TiO₂. r²SCAN missed 14 measured shifts between two lines of one element in one sample by 0.30 eV on average, or 11% of their mean size (HSE06 by 0.31 eV and PBEsol by 0.29 eV), and by 1.1 at most, and had the right sign in 14 of the 14 of 0.2 eV or more. It missed 4 distances between lines of unlike elements by 0.34 eV on average, or 0.16% (HSE06 by 0.26 eV and PBEsol by 0.53 eV), and by 0.5 at most. That met our own marks. It had no case like this one, with such a species on this sort of substrate, so these values' errors may be larger. On the molecules by which we chose the PAW files, r²SCAN's shifts differed on average from those of all-electron PySCF, whose whole core relaxes, by 0.03 eV for O (2%; 8 molecules; 0.05 eV in the final-state part alone), 0.05 eV for C (1%; 10 molecules; 0.03 eV in the final-state part alone) and 0.18 eV for Si (7%; 6 molecules; 0.11 eV in the final-state part alone). In tests on a few insulators and semiconductors, a line moved by 0.03 eV on average and 0.16 at most with the holes twice as far apart, at the same coverage (21 holes, in PBEsol); by 0.03 eV on average and 0.10 at most with a thicker slab (9 holes, in PBEsol); by 0.01 eV on average and 0.08 at most with a finer k-mesh (15 holes, in PBEsol); by 0.03 eV on average and 0.13 at most with a cutoff of 600 eV and exact projectors (9 holes, in r²SCAN). Between our thin slabs of one compound, the distance of the substrate's own lines from each other varies by up to about 0.4 eV (0.7 in SrTiO₃). No shift of a surface species from a free molecule was checked against measurements, and such a one also has the error of the face's vacuum level. The lines are for this coverage, and include the field of the species in the other cells. In three PBEsol tests outside metals, a quarter of the coverage moved a line by 0.14 to 0.37 eV, or 14 to 27% of the species' change to the vacuum level. A line also depends on its structure: bonds 0.02 Å shorter moved one molecule's Hf 4f by 0.22 eV.", "substrate": {"about": "Its own lines are of a hole on one atom near the clean slab's middle, which is only 5 Å under its outermost atoms, moved by their initial-state shifts to the mean of that element's atoms there.", "binding_energy_eV": {"Si 2p3/2": {"r²SCAN": 108.81, "HSE06": 108.85, "PBEsol": 108.57}, "O 1s": {"r²SCAN": 538.17, "HSE06": 538.16, "PBEsol": 538.18}}, "standard_deviation_of_those_atoms'_levels_in_r²SCAN_eV": {"Si": 0.18, "O": 0.16}, "electronic_permittivity_in_the_slab's_middle_in_r²SCAN": 2.3, "change_of_the_vacuum_level_from_the_clean_face's_in_r²SCAN_eV": -0.77}, "lines": [{"line": "O 1s", "atom": "O1", "which_is": "O in tBuCOOH, bonded to C, and to Si of the surface", "atoms_like_it_with_itself": 1, "bond_lengths_ang": {"C": [1.27], "surface Si": [1.78]}, "height_over_the_clean_face's_outermost_heavy_atom_ang": 0.0, "binding_energy_eV": {"r²SCAN": 539.74, "HSE06": 539.75, "PBEsol": 539.72}, "shifts": [{"from": "the substrate's own line", "eV": {"r²SCAN": 1.57, "HSE06": 1.59, "PBEsol": 1.55}, "initial-state_part_in_r²SCAN_eV": 1.74, "final-state_part_in_r²SCAN_eV": -0.17}, {"from": "free tBuCOOH's O bonded to C", "eV": {"r²SCAN": 1.9, "HSE06": 1.91, "PBEsol": 1.81}, "initial-state_part_in_r²SCAN_eV": 2.9, "final-state_part_in_r²SCAN_eV": -1.0}], "in_r²SCAN": {"bader_charge_without_and_with_the_hole_e": [-1.32, -0.77], "species'_gain_of_bader_electrons_with_the_hole": 0.14, "correction_for_the_hole's_images_already_included_eV": 2.35}}, {"line": "C 1s", "atom": "C2", "which_is": "C in tBuCOOH, bonded to 2 O and C", "atoms_like_it_with_itself": 1, "bond_lengths_ang": {"O": [1.27, 1.28], "C": [1.5]}, "height_over_the_clean_face's_outermost_heavy_atom_ang": 0.4, "doubt": "Its energy was slow to settle, probably as electrons drifted into a level that the hole pulls down. So every functional's value may include some or all of that transfer, and a measured line may be split, or lie higher. ", "binding_energy_eV": {"r²SCAN": 295.65, "HSE06": 296.05, "PBEsol": 295.45}, "shifts": [{"from": "free tBuCOOH's C bonded to 2 O and C", "eV": {"r²SCAN": 1.07, "HSE06": 1.22, "PBEsol": 0.94}, "initial-state_part_in_r²SCAN_eV": 2.39, "final-state_part_in_r²SCAN_eV": -1.32}], "in_r²SCAN": {"bader_charge_without_and_with_the_hole_e": [1.52, 0.48], "species'_gain_of_bader_electrons_with_the_hole": 0.24, "correction_for_the_hole's_images_already_included_eV": 2.37}}, {"line": "O 1s", "atom": "O3", "which_is": "O in tBuCOOH, bonded to H and C", "atoms_like_it_with_itself": 1, "bond_lengths_ang": {"H": [1.07], "C": [1.28]}, "hydrogen_bonds": ["accepted from O, 2.17 Å from the H", "donated to O, 1.39 Å from the H"], "height_over_the_clean_face's_outermost_heavy_atom_ang": -0.4, "binding_energy_eV": {"r²SCAN": 539.96, "HSE06": 539.98, "PBEsol": 539.89}, "shifts": [{"from": "the substrate's own line", "eV": {"r²SCAN": 1.79, "HSE06": 1.83, "PBEsol": 1.72}, "initial-state_part_in_r²SCAN_eV": 1.95, "final-state_part_in_r²SCAN_eV": -0.16}, {"from": "free tBuCOOH's O bonded to H and C", "eV": {"r²SCAN": 0.14, "HSE06": 0.15, "PBEsol": 0.07}, "initial-state_part_in_r²SCAN_eV": 1.5, "final-state_part_in_r²SCAN_eV": -1.36}], "in_r²SCAN": {"bader_charge_without_and_with_the_hole_e": [-1.24, -0.72], "species'_gain_of_bader_electrons_with_the_hole": 0.15, "correction_for_the_hole's_images_already_included_eV": 2.33}}, {"line": "C 1s", "atom": "C4", "which_is": "C in tBuCOOH, bonded to 3 H and C", "atoms_like_it_with_itself": 3, "bond_lengths_ang": {"H": [1.09, 1.09, 1.09], "C": [1.53]}, "height_over_the_clean_face's_outermost_heavy_atom_ang": 2.7, "binding_energy_eV": {"r²SCAN": 291.2, "HSE06": 291.25, "PBEsol": 291.16}, "shifts": [{"from": "free tBuCOOH's C bonded to 3 H and C (the mean of 3 such atoms, at 290.60 eV in r²SCAN, which lie from 290.44 to 290.69)", "eV": {"r²SCAN": 0.6, "HSE06": 0.62, "PBEsol": 0.54}, "initial-state_part_in_r²SCAN_eV": 1.11, "final-state_part_in_r²SCAN_eV": -0.51}], "in_r²SCAN": {"bader_charge_without_and_with_the_hole_e": [0.03, -1.1], "species'_gain_of_bader_electrons_with_the_hole": 0.07, "range_of_the_like_atoms'_initial-state_shifts_from_this_one_eV": [-0.04, 0.19], "correction_for_the_hole's_images_already_included_eV": 2.61}}, {"line": "C 1s", "atom": "C5", "which_is": "C in tBuCOOH, bonded to 4 C", "atoms_like_it_with_itself": 1, "bond_lengths_ang": {"C": [1.5, 1.53, 1.53, 1.55]}, "height_over_the_clean_face's_outermost_heavy_atom_ang": 1.7, "binding_energy_eV": {"r²SCAN": 292.04, "HSE06": 292.16, "PBEsol": 292.09}, "shifts": [{"from": "free tBuCOOH's C bonded to 4 C", "eV": {"r²SCAN": 0.74, "HSE06": 0.77, "PBEsol": 0.67}, "initial-state_part_in_r²SCAN_eV": 1.38, "final-state_part_in_r²SCAN_eV": -0.64}], "in_r²SCAN": {"bader_charge_without_and_with_the_hole_e": [0.14, -1.02], "species'_gain_of_bader_electrons_with_the_hole": 0.09, "correction_for_the_hole's_images_already_included_eV": 2.51}}, {"line": "Si 2p3/2", "atom": "Si6", "which_is": "surface Si bonded to 4 O, and to O of the species", "atoms_like_it_with_itself": 1, "bond_lengths_ang": {"O": [1.7, 1.71, 1.72, 1.81], "species O": [1.78]}, "height_over_the_clean_face's_outermost_heavy_atom_ang": -1.5, "binding_energy_eV": {"r²SCAN": 109.62, "HSE06": 109.71, "PBEsol": 109.33}, "shifts": [{"from": "the substrate's own line", "eV": {"r²SCAN": 0.81, "HSE06": 0.86, "PBEsol": 0.76}, "initial-state_part_in_r²SCAN_eV": 1.06, "final-state_part_in_r²SCAN_eV": -0.25}], "in_r²SCAN": {"bader_charge_without_and_with_the_hole_e": [3.23, 3.34], "correction_for_the_hole's_images_already_included_eV": 2.21}}], "agreement_of_the_functionals": {"shifts_whose_sign_they_agree_on": 7, "shifts_whose_sign_they_disagree_on": 0, "other_shifts_within_0.1_eV_of_zero_in_one_or_more": 1, "their_mean_span": "0.11 eV, or 10% of the shifts' mean size"}, "clean_face's_top_atoms'_binding_energies_in_r²SCAN_eV": ["O bonded to H and Si, 0.3 Å deep: 538.64", "Si bonded to 4 O, 1.1 Å deep: 109.34", "O bonded to 2 Si, 1.6 Å deep: 537.91"], "structure": {"about": "In Å, with z along the outward normal. The atoms with lines are numbered, and the rest of the species and the slab's nearest atoms follow.", "cell_ang": [[12.048, 0.0, 0.0], [-0.184, 12.041, 0.0], [0.0, 0.0, 24.0]], "atoms": ["O1 0.00 0.00 0.00", "C2 0.93 0.79 0.34", "O3 1.35 1.73 -0.42", "C4 0.67 0.01 2.69", "C5 1.64 0.55 1.64", "Si6 -0.88 0.02 -1.56", "C 2.70 -0.52 1.29", "C 2.33 1.83 2.13", "H 0.19 -0.91 2.36", "H -0.11 0.74 2.92", "H 1.22 -0.20 3.61", "H 3.27 -0.75 2.19", "H 2.22 -1.44 0.95", "H 3.39 -0.17 0.52", "H 1.61 2.62 2.31", "H 2.85 1.62 3.06", "H 3.06 2.19 1.41", "H 0.90 1.62 -1.39", "O 0.24 1.09 -2.49", "O -1.58 1.51 -1.12", "O 0.06 -1.30 -2.09", "O -2.37 -0.81 -1.37", "H 1.64 3.86 -0.11", "Si 0.25 1.80 -3.94", "O -2.14 0.50 -3.90", "O 1.58 2.69 -4.09", "Si -2.94 2.31 -1.37", "Si -3.97 -0.43 -1.60", "O 1.91 4.78 -0.07", "Si 1.27 -1.80 -3.05", "O -1.99 -2.12 -3.85", "O 4.42 -2.95 -1.05", "O 2.31 -0.62 -3.47", "O -4.10 1.14 -1.06", "Si -2.94 -0.88 -4.23", "O 4.81 -0.86 -2.65"]}, "run_times": ["the ground state of a slab in VASP, in PBEsol and then r²SCAN and then HSE06, with its answer to a field (112 atoms): 776 s on 16 vCPUs (AMD EPYC).", "a core hole of a slab in VASP, in PBEsol and then r²SCAN and then HSE06, 6 runs (112 atoms): 422 to 823 s each on 16 vCPUs (AMD EPYC)."]}